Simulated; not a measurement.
{"formula": "Cr2S2IBr", "space_group": "Pmm2", "property": "magnetic ground state among collinear orders", "method": {"name": "r²SCAN+rVV10", "program": "dft", "known_error": "On insulators without a U in our tests, it told rightly whether a magnet has a net moment or is an antiferromagnet in 124 of 135, missed measured ordered moments by 0.4 μB on average, and gave an order to 9 of 22 that really have none. Its competing phases and elements may have used any of our builds. Put on one zero, their energies agreed within 0.13 meV per atom in nine of ten, but about one magnetic run in fifty ended in another state."}, "notes": ["The moments are spins alone, and a site's is that within a sphere whose radius is about 0.4 of its atom's shortest bond.", "A label such as Cr1 counts that element's sites, in the structure's order.", "The values with spin–orbit coupling rest on a further run, with no atom moved and the spins started along c. All the others leave it out.", "Without a U, the gap in r²SCAN+rVV10 of a compound with moments on an open d shell can be several times too narrow."], "caution": "Some of these results are doubtful; see the notes after them.", "values": {"magnetic_order": "ferromagnetic", "kind_of_order_is_decided_in_this_method": false, "net_moment_μB_per_formula_unit": 6.0, "magnetisation_T": 0.49, "site_moments_μB": {"Cr1": 2.81, "Cr2": 2.78, "S1": -0.1, "S2": -0.12}, "with_spin_orbit": {"sizes_of_spin_moments_μB": {"Cr": 2.79}, "net_spin_moment_μB_per_formula_unit": 6.0}, "without_it_on_the_same_k_points": {"sizes_of_spin_moments_μB": {"Cr": 2.79}, "net_spin_moment_μB_per_formula_unit": 6.0}, "list_of_orders": [{"order": "parallel spins", "energy_meV_per_magnetic_atom": 0}, {"order": "spins opposed in none of the Cr1–Cr2 pairs at 3.59 Å, none of the Cr2–Cr2 pairs at 3.61 Å, none of the Cr1–Cr1 pairs at 4.73 Å, none of the Cr2–Cr2 pairs at 4.73 Å and all of the Cr1–Cr2 pairs at 7.06 Å", "energy_meV_per_magnetic_atom": 0.1}, {"order": "spins opposed in 1/4 of the Cr1–Cr2 pairs at 3.59 Å, none of the Cr2–Cr2 pairs at 3.61 Å, half of the Cr1–Cr1 pairs at 4.73 Å, half of the Cr2–Cr2 pairs at 4.73 Å and 3/4 of the Cr1–Cr2 pairs at 7.06 Å", "energy_meV_per_magnetic_atom": 23}, {"order": "spins opposed in half of the Cr1–Cr2 pairs at 3.59 Å, none of the Cr2–Cr2 pairs at 3.61 Å, all of the Cr1–Cr1 pairs at 4.73 Å, all of the Cr2–Cr2 pairs at 4.73 Å and half of the Cr1–Cr2 pairs at 7.06 Å", "energy_meV_per_magnetic_atom": 44}]}, "structure": {"cell": {"a": 3.609, "b": 4.729, "c": 8.406}, "sites": [["Cr", "1a", 0, 0, 0], ["Cr", "1d", 0.5, 0.5, 0.2385], ["S", "1b", 0, 0.5, 0.05], ["S", "1c", 0.5, 0, 0.1888], ["I", "1b", 0, 0.5, 0.4758], ["Br", "1c", 0.5, 0, 0.7901]], "relaxed_in": "r²SCAN+rVV10", "starting_structure": "a calculated one, made by putting other elements into a structure from the Materials Project or the Crystallography Open Database and relaxing it with the learned potential PET-OMat"}, "ground_state": {"method": "r²SCAN+rVV10", "program": "dft", "energy_above_hull_meV_per_atom": 9}, "notes_on_the_results": {"notes": ["By their coarse meshes of k-points, the list's energies can be several meV off.", "The magnetic order is undecided, since the lowest states are too close to rank with confidence. One of them has opposed spins and no net moment, and the values are for another. The pairs that S bridges at over 140° are Cr–S–Cr at 4.73 Å (160°).", "This is the lowest state found from 16 collinear starts. The list's distances and energies, per Cr, are from rougher runs with fewer k-points, on the structure relaxed from parallel spins. With the full k-points, and relaxed only where that promised a gain, the best other state lies 0.2 meV per Cr higher. The gap depends on the order: in r²SCAN+rVV10 and on the same k-points, another state, with opposed spins and no net moment, has a gap that is 0.14 eV wider. The list leaves out further states, from +47 up."]}}